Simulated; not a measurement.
{"formula": "CuAlS2", "space_group": "I-42d", "property": "the elastic constants, and the bulk, shear and Young's moduli", "method": {"name": "small strains, starting from the crystal as relaxed in LAK", "program": "VASP 6.6.1", "run_in": "LAK", "as_run": ["VASP strained the relaxed crystal, in LAK."], "in_general": "The cell is strained slightly along each independent direction, its atoms are relaxed, and the elastic constants are read from the stresses, in the ground state's own method and magnetic order. The moduli are Hill's means for a dense polycrystal at 0 K. They say how a perfect crystal gives at first, and nothing of when it yields or breaks. Our DFT code, VASP or ABINIT gives the forces and stresses, and our own scripts fit the constants to them. Outside our DFT code they also relax the atoms, and they correct VASP's stress for its cutoff."}, "notes": ["VASP strained the relaxed crystal, in LAK."], "caution": "Some of these results are doubtful; see the notes after them.", "structure": {"cell": {"a": 5.379, "c": 10.537}, "sites": [["Cu", "4a", 0, 0, 0], ["Al", "4b", 0, 0, 0.5], ["S", "8d", 0.2641, 0.25, 0.125]], "relaxed_in": "LAK", "starting_structure": "a measured one from the Crystallography Open Database"}, "values": {"bulk_modulus_in_GPa": null, "shear_modulus_in_GPa": null, "Young's_modulus_in_GPa": null}, "notes_on_the_results": {"notes": ["Stiffness: no reliable result. Two cells with opposite strains lie on average 0.05 meV per atom lower than they would if their stress were linear in the strain, so the stresses give no reliable elastic constants. That happens where the atoms are about to shift off their places, and any strain of that kind tips them.", "A linear fit to the stresses all the same gives, in GPa, C₁₁ = 113, C₁₂ = 61.9, C₁₃ = 66.4, C₃₃ = 120, C₄₄ = 52.1, C₆₆ = 52.0 (atoms relaxed under strains of about 1%, x along a and y in the plane of a and b). Hill's mean of those gives a bulk modulus of 81.6 GPa and a shear modulus of 38.8 GPa. These numbers may be far off, and don't count as results."]}, "run_times": {"this_calculation": ["The learned potential PET-OMat, finite-difference Hessian to precondition DFT's relaxation, 5 runs (8 atoms): 6 to 9 s each on 4 vCPUs (AMD EPYC), summing to 38 s.", "VASP, LAK relaxation in a fixed cell for the elastic constants, 4 runs (8 atoms, 147 k-points): from 3.0 min (3 steps) to 5.1 min (5 steps) on 16 vCPUs, summing to 16 min.", "VASP, LAK relaxation in a fixed cell for the elastic constants (8 atoms, 147 k-points, 1 step): 85 s on 4 vCPUs (AMD EPYC).", "Together these used 4.3 vCPU-hours."]}}